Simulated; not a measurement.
{"formula": "BaNbO2N", "space_group": "P4mm", "property": "spontaneous polarisation and its reversal", "method": {"name": "r²SCAN, by the Berry phase along a path from a relaxed non-polar structure, at 0 K", "program": "The DFT code, with our own scripts for that structure, the path, the branch and the barrier", "known_error": "In our tests on 22 ferroelectric phases, the polarisation at 0 K was typically 28% from the one measured at finite temperature and usually too high, by half or more in all five with barriers under 5 meV per atom. At worst it was 6.6 times the measured one in SrBi₂Ta₂O₉ and 3.5 times in Sn₂P₂S₆, or 1.9 and 2.3 times other published values, which we took up only after seeing those misses. No measurement tests the barrier or the field."}, "notes": ["The polarisation is the change from the reference, a non-polar structure halfway to the reversed crystal, on the one branch that the Berry phase follows over 6 points of a path from there to the crystal, which are interpolated and not relaxed. It is the charge that this route carries, and one that moves other atoms, or turns whole molecules, can give another size or the opposite sign.", "The reference was relaxed with its symmetry held, and is given with its own axes, origin and order of sites.", "The shifts of the crystal's sites run from the reference to the crystal, and are measured from the mean of the O atoms.", "The reference is the top of the path. Another route could be easier.", "The ideal field comes from the path's steepest slope of the energy against the polarisation, with the whole crystal turning over at once. Real crystals switch at far lower fields, by moving the walls between domains, if they don't break down first.", "References were sought only in the crystal's primitive cell. An antipolar order that needs a larger cell wasn't tried, and could lie far lower, even below the crystal.", "The remaining notes are on the crystal's structure and ground state.", "The gap in r²SCAN is typically 20 to 30% too narrow, by our tests."], "structure": {"cell": {"a": 4.051, "c": 4.468}, "sites": [["Ba", "1a", 0, 0, 0], ["Nb", "1b", 0.5, 0.5, 0.4876], ["O", "2c", 0.5, 0, 0.5597], ["N", "1b", 0.5, 0.5, 0.0855]], "relaxed_in": "r²SCAN", "starting_structure": "a calculated one from the Open Quantum Materials Database"}, "values": {"spontaneous_polarisation_μC_per_cm2": 93.9, "switching_barrier_upper_bound_meV_per_atom": 63.0, "polar_well_depth_upper_bound_meV_per_atom": 63.0, "ideal_switching_field_upper_bound_MV_per_cm": 12.3, "its_components_along_the_axes_μC_per_cm2": {"c": -93.9}, "quanta_between_branches_μC_per_cm2": {"c": 97.6}, "shifts_along_the_polarisation_Å": {"Ba": 0.27, "Nb": 0.32, "O": 0.0, "N": -0.12}, "reference_band_gap_eV": 0.24, "reference_energy_above_the_crystal_meV_per_atom": 63.0, "reference_structure": {"space_group": "P4/mmm", "cell": {"a": 4.117, "c": 4.098}, "sites": [["Ba", "1a", 0, 0, 0], ["Nb", "1d", 0.5, 0.5, 0.5], ["O", "2e", 0, 0.5, 0.5], ["N", "1c", 0.5, 0.5, 0]]}}, "ground_state": {"method": "r²SCAN", "program": "dft", "energy_above_hull_meV_per_atom": 25, "magnetic_order": "none"}, "notes_on_the_results": {"notes": ["The path has a gap at every point that was calculated.", "The remaining notes are on the crystal's structure and ground state.", "The crystal lies 25 meV per atom above another structure of this formula, one from our own calculations in space group Pmc2_1."]}, "run_times": {"this_property": ["r²SCAN relaxation, 2 runs (5 atoms): 6 s (250 k-points, 2 steps) and 8 s (128 k-points, 6 steps) on 4 vCPUs (AMD EPYC).", "r²SCAN single point (5 atoms, 588 k-points): 7 s on 4 vCPUs (AMD EPYC).", "r²SCAN single point with band energies, 2 runs (5 atoms, 320 k-points): 5 s (bands at 3 k-points) and 6 s (bands at 168 k-points) on 4 vCPUs (AMD EPYC).", "r²SCAN single point with Berry-phase polarisation, 6 runs (5 atoms, 13×13×13 k-mesh): 9 to 12 s each on 4 vCPUs (AMD EPYC), summing to 66 s.", "Together these used 6.5 vCPU-minutes."]}}